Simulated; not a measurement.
{"material": "amorphous La₀.₆Al₀.₄O₁.₅ on SiGe", "family": "amorphous insulators on silicon, germanium and other cubic channels", "design": {"channel": "SiGe", "host": "La", "guest": "Al", "share": 0.4, "nitrogen": 0}, "what": "one periodic stack of amorphous La₀.₆Al₀.₄O₁.₅ and SiGe(001), with two interfaces", "formula": "Al19La29Ge44O88Si44", "method": "A stack is periodic, with two abrupt interfaces on SiGe(001), and has no native oxide, interlayer, hydrogen or fixed charge. The insulator has just enough extra anions to take the electrons of the faces' cut bonds. The channel is an unstrained, ordered cell of eight atoms, and not a random alloy. The insulator was melted and quenched between the faces by the learned potential PET-MAD, with every mass set to 25 u, under restraints that keep the channel whole, its back bonds free of anions, the anions apart and the film unpolarised. Then r²SCAN relaxed it for up to about eight steps at one k-point, with the channel's inner planes held, and lined up the two sides by the potentials at their atoms. The insulator's edges are medians over 6 cells of the glass alone, which PET-MAD quenched and r²SCAN relaxed. They are from PBE0 with 1/ε∞ of exact exchange, in one snapshot of PET-MAD's zero-point and 300 K vibrations. The channel's edges are HSE06's at r²SCAN's lattice, with the valence edge raised as spin–orbit coupling raises r²SCAN's. The code is our DFT code, but for the channel's lattice and spin–orbit shift and the glass's ε∞, which are VASP's.", "check_against_measurements": {"summary": "This method failed its check, against internal photoemission from one group on 12 channels and photoemission from seven groups on silicon. Between channels, a change in the insulator's conduction edge over the channel's valence edge was 0.68 eV off (root mean square), where 0.5 was allowed and predicting no change gives 0.70. A change of insulator was 0.69 eV off for electrons, against 0.64, and 0.87 for holes, against 0.92. Without silica, both were about twice as far off as predicting no change. Against internal photoemission, the conduction edges of insulators other than silica lay 0.5 eV too low on silicon, on average, and 0.5 eV too high on germanium. Barriers for holes were 0.7 eV too high on average, and Al₂O₃'s and HfO₂'s on silicon 0.9 to 2.3 eV too high. Nine of the alloy channels weren't compared, SiGe among them. The channel's gap, which the barrier for electrons subtracts, is unchecked, as are the density, the permittivity and the bonds.", "properties": {}}, "caveats": ["The potential feels no long-range field, and it sets where the ions near the interface end up, and so the interface's dipole. Melting eight pairs again in r²SCAN moved their mean barriers by up to 0.7 eV, and the standard errors leave that out.", "A stack has a gap if r²SCAN gives it over 0.3 eV at its one k-point. The others are averaged in, and the mean is unsound if they are the majority.", "By our own rule, a cell is partly crystallised if its cations' strongest Bragg peak is over half a perfect crystal's. Glassy ones have 0.15 to 0.4 of it, and some lie between.", "The hybrid's gaps of these glasses can miss those of real films by about 2 eV either way. Silica's is 9.9 eV against a measured 8.9 (Afanas'ev and Stesmans, 2000)."], "this_stack": {"electron_barrier_ev": 2.496, "hole_barrier_ev": 2.591, "r2scan_gap_at_one_k_point_ev": 1.042}, "mean_of_all_stacks": {"electron_barrier_ev": 2.449, "hole_barrier_ev": 2.639, "percent_with_a_gap": 60.0}, "partly_crystallised": false, "strongest_bragg_peak_of_the_cations": 0.234, "mean_atom_of_the_channel_faces": {"bonds_to_insulator_anions": 2.0, "bonds_to_insulator_cations": 0.0, "bonds_along_the_face": 0.0, "share_with_under_four_bonds": 0.0}, "largest_force_left_ev_angstrom": 0.157, "quench_ps": 13.8, "structure_from_learned_potential": {"lattice_angstrom": [[11.106, 0.0, 0.0], [0.0, 11.106, 0.0], [0.0, 0.0, 32.144]], "sites_fractional": [["Si", 0.9761, 0.9742, 0.4356], ["Ge", 0.2616, 0.2689, 0.4263], ["Si", 0.0174, 0.5223, 0.4352], ["Ge", 0.2362, 0.7301, 0.4334], ["Si", 0.523, 0.0353, 0.4328], ["Ge", 0.7373, 0.2428, 0.4334], ["Si", 0.4794, 0.4683, 0.4346], ["Ge", 0.7585, 0.7591, 0.4289], ["Si", 0.1122, 0.3809, 0.3891], ["Ge", 0.385, 0.1296, 0.3859], ["Si", 0.1185, 0.8728, 0.3916], ["Ge", 0.3855, 0.6219, 0.3918], ["Si", 0.6174, 0.3727, 0.389], ["Ge", 0.8834, 0.1248, 0.3921], ["Si", 0.6132, 0.8795, 0.3912], ["Ge", 0.8827, 0.6237, 0.3882], ["Si", 0.0014, 0.2486, 0.3464], ["Ge", 0.2461, 0.9988, 0.3475], ["Si", 0.0045, 0.7509, 0.3453], ["Ge", 0.2485, 0.5023, 0.347], ["Si", 0.5056, 0.2522, 0.3432], ["Ge", 0.7468, 0.0024, 0.3477], ["Si", 0.5017, 0.7499, 0.347], ["Ge", 0.7463, 0.4995, 0.3469], ["Si", 0.1223, 0.125, 0.3023], ["Ge", 0.3778, 0.375, 0.3023], ["Si", 0.1223, 0.625, 0.3023], ["Ge", 0.3778, 0.875, 0.3023], ["Si", 0.6223, 0.125, 0.3023], ["Ge", 0.8778, 0.375, 0.3023], ["Si", 0.6223, 0.625, 0.3023], ["Ge", 0.8778, 0.875, 0.3023], ["Si", 0.0027, 0.0, 0.2591], ["Ge", 0.2472, 0.25, 0.2591], ["Si", 0.0027, 0.5, 0.2591], ["Ge", 0.2472, 0.75, 0.2591], ["Si", 0.5027, 0.0, 0.2591], ["Ge", 0.7472, 0.25, 0.2591], ["Si", 0.5027, 0.5, 0.2591], ["Ge", 0.7472, 0.75, 0.2591], ["Si", 0.1223, 0.375, 0.2159], ["Ge", 0.3778, 0.125, 0.2159], ["Si", 0.1223, 0.875, 0.2159], ["Ge", 0.3778, 0.625, 0.2159], ["Si", 0.6223, 0.375, 0.2159], ["Ge", 0.8778, 0.125, 0.2159], ["Si", 0.6223, 0.875, 0.2159], ["Ge", 0.8778, 0.625, 0.2159], ["Si", 0.0027, 0.25, 0.1728], ["Ge", 0.2472, 0.0, 0.1728], ["Si", 0.0027, 0.75, 0.1728], ["Ge", 0.2472, 0.5, 0.1728], ["Si", 0.5027, 0.25, 0.1728], ["Ge", 0.7472, 0.0, 0.1728], ["Si", 0.5027, 0.75, 0.1728], ["Ge", 0.7472, 0.5, 0.1728], ["Si", 0.1223, 0.125, 0.1296], ["Ge", 0.3778, 0.375, 0.1296], ["Si", 0.1223, 0.625, 0.1296], ["Ge", 0.3778, 0.875, 0.1296], ["Si", 0.6223, 0.125, 0.1296], ["Ge", 0.8778, 0.375, 0.1296], ["Si", 0.6223, 0.625, 0.1296], ["Ge", 0.8778, 0.875, 0.1296], ["Si", 0.0095, 0.9933, 0.0891], ["Ge", 0.2541, 0.2421, 0.0845], ["Si", 0.006, 0.4965, 0.0845], ["Ge", 0.2493, 0.7469, 0.0852], ["Si", 0.5056, 0.9989, 0.0848], ["Ge", 0.7511, 0.2463, 0.0863], ["Si", 0.5025, 0.5029, 0.0881], ["Ge", 0.7539, 0.7432, 0.0851], ["Si", 0.1239, 0.3649, 0.0421], ["Ge", 0.3921, 0.1234, 0.0375], ["Si", 0.1203, 0.8709, 0.0432], ["Ge", 0.387, 0.6272, 0.0426], ["Si", 0.6231, 0.3787, 0.047], ["Ge", 0.8932, 0.1201, 0.0476], ["Si", 0.6243, 0.8682, 0.0432], ["Ge", 0.8926, 0.6261, 0.0387], ["Si", 0.0282, 0.2145, 0.0005], ["Ge", 0.2377, 0.0024, 1.0], ["Si", 0.9901, 0.7757, 0.9936], ["Ge", 0.2675, 0.4829, 0.0036], ["Si", 0.4971, 0.2845, 0.9993], ["Ge", 0.779, 0.9774, 0.007], ["Si", 0.5262, 0.7321, 0.9975], ["Ge", 0.7346, 0.5122, 0.0023], ["O", 0.9618, 0.3973, 0.8594], ["O", 0.1466, 0.6173, 0.8747], ["O", 0.2403, 0.8142, 0.7231], ["La", 0.5856, 0.8398, 0.8189], ["O", 0.3595, 0.5003, 0.5444], ["O", 0.0448, 0.8843, 0.5662], ["O", 0.0858, 0.3173, 0.5559], ["Al", 0.1241, 0.7685, 0.5921], ["O", 0.2239, 0.6174, 0.7588], ["La", 0.4032, 0.1603, 0.6029], ["O", 0.5094, 0.4272, 0.7901], ["La", 0.5506, 0.0205, 0.7144], ["Al", 0.3651, 0.1461, 0.5008], ["O", 0.9423, 0.2436, 0.9612], ["O", 0.5472, 0.1789, 0.7695], ["O", 0.9632, 0.4798, 0.4791], ["Al", 0.8423, 0.8756, 0.774], ["O", 0.6602, 0.9046, 0.6455], ["O", 0.8783, 0.8669, 0.9845], ["La", 0.8784, 0.1666, 0.8341], ["O", 0.1311, 0.6088, 0.4502], ["La", 0.1616, 0.4861, 0.5248], ["La", 0.0962, 0.0946, 0.5434], ["O", 0.9833, 0.2497, 0.6352], ["O", 0.8636, 0.635, 0.8822], ["O", 0.4791, 0.3326, 0.7068], ["La", 0.8568, 0.5453, 0.8171], ["O", 0.9155, 0.7431, 0.7938], ["Al", 0.3403, 0.6711, 0.719], ["La", 0.2517, 0.9185, 0.6601], ["O", 0.4116, 0.0465, 0.6639], ["O", 0.4598, 0.2533, 0.5238], ["O", 0.9541, 0.0523, 0.8984], ["O", 0.3602, 0.3871, 0.4463], ["O", 0.1763, 0.4267, 0.8112], ["O", 0.3022, 0.063, 0.5411], ["Al", 0.58, 0.5656, 0.7757], ["La", 0.2673, 0.7356, 0.9166], ["Al", 0.4504, 0.3015, 0.7587], ["La", 0.391, 0.8665, 0.5335], ["Al", 0.9512, 0.2968, 0.5842], ["O", 0.3838, 0.3719, 0.9847], ["O", 0.311, 0.0829, 0.8297], ["O", 0.6181, 0.4094, 0.883], ["O", 0.7384, 0.7031, 0.4796], ["Al", 0.6162, 0.8983, 0.5922], ["O", 0.5221, 0.0116, 0.57], ["La", 0.9408, 0.8362, 0.8721], ["La", 0.8753, 0.8352, 0.5249], ["O", 0.1492, 0.0476, 0.7667], ["Al", 0.8336, 0.5317, 0.7129], ["O", 0.7687, 0.2183, 0.9002], ["O", 0.4205, 0.7453, 0.675], ["O", 0.3136, 0.5271, 0.6907], ["O", 0.6381, 0.1156, 0.4492], ["O", 0.2506, 0.9293, 0.9518], ["La", 0.7629, 0.5065, 0.5142], ["La", 0.823, 0.0646, 0.6347], ["Al", 0.6922, 0.3354, 0.9238], ["O", 0.1432, 0.8893, 0.8652], ["O", 0.963, 0.5165, 0.7439], ["O", 0.9272, 0.1784, 0.7574], ["O", 0.2863, 0.7722, 0.4821], ["La", 0.0397, 0.7315, 0.7218], ["O", 0.4435, 0.0237, 0.4754], ["La", 0.4237, 0.6198, 0.6111], ["O", 0.7408, 0.3286, 0.81], ["La", 0.3914, 0.3335, 0.9058], ["O", 0.0937, 0.6223, 0.5727], ["O", 0.8304, 0.6675, 0.5607], ["O", 0.0768, 0.7582, 0.6457], ["La", 0.3162, 0.5745, 0.8277], ["O", 0.6265, 0.6276, 0.9838], ["Al", 0.4806, 0.4139, 0.5263], ["O", 0.838, 0.9627, 0.8198], ["O", 0.6964, 0.8604, 0.7519], ["La", 0.1563, 0.4236, 0.7398], ["La", 0.553, 0.9998, 0.9194], ["Al", 0.1077, 0.3457, 0.8503], ["O", 0.5354, 0.7694, 0.5761], ["O", 0.5426, 0.4858, 0.4797], ["O", 0.7458, 0.0511, 0.9591], ["O", 0.7646, 0.4537, 0.9513], ["O", 0.478, 0.2523, 0.8427], ["O", 0.8044, 0.4087, 0.6818], ["La", 0.6344, 0.7306, 0.6891], ["La", 0.0173, 0.5221, 0.919], ["O", 0.5761, 0.2697, 0.9564], ["La", 0.6853, 0.1535, 0.5376], ["O", 0.5663, 0.0278, 0.8512], ["O", 0.4305, 0.3771, 0.6248], ["O", 0.9469, 0.9206, 0.7359], ["O", 0.2353, 0.204, 0.4763], ["Al", 0.2143, 0.1613, 0.7959], ["O", 0.8681, 0.8751, 0.4453], ["O", 0.4766, 0.7865, 0.9545], ["O", 0.3803, 0.774, 0.8442], ["O", 0.3841, 0.1263, 0.9193], ["O", 0.6118, 0.4217, 0.5565], ["O", 0.1854, 0.3227, 0.8967], ["O", 0.6692, 0.1834, 0.6079], ["O", 0.7505, 0.9482, 0.566], ["O", 0.6133, 0.5872, 0.6402], ["O", 0.854, 0.4206, 0.5827], ["Al", 0.8616, 0.1323, 0.9322], ["O", 0.134, 0.1241, 0.9829], ["O", 0.0413, 0.7347, 0.9491], ["O", 0.4138, 0.5581, 0.8927], ["O", 0.7589, 0.2963, 0.4843], ["O", 0.4736, 0.662, 0.7537], ["O", 0.2987, 0.2652, 0.7667], ["O", 0.6522, 0.8263, 0.8888], ["O", 0.8532, 0.6655, 0.6855], ["Al", 0.0194, 0.0627, 0.7359], ["O", 0.4521, 0.9654, 0.7797], ["La", 0.6184, 0.6299, 0.9015], ["Al", 0.3616, 0.3824, 0.6736], ["Al", 0.4709, 0.1045, 0.8164], ["La", 0.1875, 0.0782, 0.8977], ["O", 0.1996, 0.1105, 0.6149], ["O", 0.2216, 0.3022, 0.676], ["Al", 0.5976, 0.3493, 0.832], ["La", 0.6544, 0.3856, 0.6277], ["O", 0.2794, 0.8, 0.5941], ["O", 0.7088, 0.544, 0.7459], ["La", 0.7518, 0.2745, 0.7365], ["O", 0.638, 0.6166, 0.8237], ["O", 0.2104, 0.5475, 0.9585], ["O", 0.0955, 0.1979, 0.8307], ["O", 0.8896, 0.16, 0.5644], ["Al", 0.1222, 0.1946, 0.6531], ["O", 0.013, 0.0105, 0.4821], ["La", 0.2602, 0.8842, 0.7985], ["O", 0.723, 0.1194, 0.6949], ["O", 0.075, 0.0745, 0.6854], ["La", 0.9163, 0.5974, 0.6161]]}, "structure_after_r2scan": {"lattice_angstrom": [[11.106, 0.0, 0.0], [0.0, 11.106, 0.0], [0.0, 0.0, 32.144]], "sites_fractional": [["Si", 0.9726, 0.975, 0.4342], ["Ge", 0.2591, 0.2708, 0.4246], ["Si", 0.0132, 0.5237, 0.4326], ["Ge", 0.2314, 0.7317, 0.4323], ["Si", 0.5185, 0.036, 0.4317], ["Ge", 0.7323, 0.2425, 0.4324], ["Si", 0.4752, 0.471, 0.4326], ["Ge", 0.7568, 0.7615, 0.4277], ["Si", 0.1097, 0.3799, 0.3881], ["Ge", 0.3821, 0.1314, 0.3851], ["Si", 0.1158, 0.8734, 0.3911], ["Ge", 0.3818, 0.626, 0.3911], ["Si", 0.6151, 0.3729, 0.3884], ["Ge", 0.8806, 0.1274, 0.3919], ["Si", 0.6106, 0.8787, 0.391], ["Ge", 0.8789, 0.6268, 0.3868], ["Si", 0.9995, 0.248, 0.3455], ["Ge", 0.245, 0.9976, 0.3469], ["Si", 0.0037, 0.7513, 0.3445], ["Ge", 0.2478, 0.5014, 0.3466], ["Si", 0.5045, 0.252, 0.3425], ["Ge", 0.7458, 0.0019, 0.3476], ["Si", 0.5006, 0.7499, 0.3461], ["Ge", 0.7454, 0.4985, 0.3461], ["Si", 0.1223, 0.125, 0.3023], ["Ge", 0.3778, 0.375, 0.3023], ["Si", 0.1223, 0.625, 0.3023], ["Ge", 0.3778, 0.875, 0.3023], ["Si", 0.6223, 0.125, 0.3023], ["Ge", 0.8778, 0.375, 0.3023], ["Si", 0.6223, 0.625, 0.3023], ["Ge", 0.8778, 0.875, 0.3023], ["Si", 0.0027, 0.0, 0.2591], ["Ge", 0.2472, 0.25, 0.2591], ["Si", 0.0027, 0.5, 0.2591], ["Ge", 0.2472, 0.75, 0.2591], ["Si", 0.5027, 0.0, 0.2591], ["Ge", 0.7472, 0.25, 0.2591], ["Si", 0.5027, 0.5, 0.2591], ["Ge", 0.7472, 0.75, 0.2591], ["Si", 0.1223, 0.375, 0.2159], ["Ge", 0.3778, 0.125, 0.2159], ["Si", 0.1223, 0.875, 0.2159], ["Ge", 0.3778, 0.625, 0.2159], ["Si", 0.6223, 0.375, 0.2159], ["Ge", 0.8778, 0.125, 0.2159], ["Si", 0.6223, 0.875, 0.2159], ["Ge", 0.8778, 0.625, 0.2159], ["Si", 0.0027, 0.25, 0.1728], ["Ge", 0.2472, 0.0, 0.1728], ["Si", 0.0027, 0.75, 0.1728], ["Ge", 0.2472, 0.5, 0.1728], ["Si", 0.5027, 0.25, 0.1728], ["Ge", 0.7472, 0.0, 0.1728], ["Si", 0.5027, 0.75, 0.1728], ["Ge", 0.7472, 0.5, 0.1728], ["Si", 0.1223, 0.125, 0.1296], ["Ge", 0.3778, 0.375, 0.1296], ["Si", 0.1223, 0.625, 0.1296], ["Ge", 0.3778, 0.875, 0.1296], ["Si", 0.6223, 0.125, 0.1296], ["Ge", 0.8778, 0.375, 0.1296], ["Si", 0.6223, 0.625, 0.1296], ["Ge", 0.8778, 0.875, 0.1296], ["Si", 0.0064, 0.9962, 0.089], ["Ge", 0.252, 0.2438, 0.0843], ["Si", 0.0028, 0.4984, 0.0847], ["Ge", 0.2473, 0.7495, 0.0856], ["Si", 0.5025, 0.0012, 0.0848], ["Ge", 0.7489, 0.249, 0.0867], ["Si", 0.5002, 0.5044, 0.0883], ["Ge", 0.7515, 0.7451, 0.0855], ["Si", 0.1197, 0.3671, 0.0421], ["Ge", 0.3884, 0.1251, 0.0364], ["Si", 0.1189, 0.874, 0.0433], ["Ge", 0.3825, 0.6287, 0.043], ["Si", 0.6204, 0.3802, 0.0469], ["Ge", 0.8874, 0.1224, 0.0475], ["Si", 0.6206, 0.8695, 0.0436], ["Ge", 0.8879, 0.6279, 0.0387], ["Si", 0.0218, 0.2173, 0.0004], ["Ge", 0.2325, 0.0063, 0.9988], ["Si", 0.985, 0.7802, 0.9951], ["Ge", 0.2605, 0.4876, 0.0038], ["Si", 0.4906, 0.2898, 0.9996], ["Ge", 0.7731, 0.9794, 0.0074], ["Si", 0.5206, 0.7338, 0.9982], ["Ge", 0.7283, 0.516, 0.0023], ["O", 0.9346, 0.3979, 0.8658], ["O", 0.1232, 0.6367, 0.8745], ["O", 0.2206, 0.8166, 0.7229], ["La", 0.5655, 0.847, 0.8177], ["O", 0.35, 0.5022, 0.5423], ["O", 0.0338, 0.8865, 0.5639], ["O", 0.074, 0.3189, 0.552], ["Al", 0.1119, 0.7736, 0.591], ["O", 0.2281, 0.614, 0.758], ["La", 0.3918, 0.166, 0.6027], ["O", 0.4974, 0.4411, 0.7913], ["La", 0.5388, 0.0313, 0.7147], ["Al", 0.3593, 0.1473, 0.4997], ["O", 0.9372, 0.2467, 0.9607], ["O", 0.5223, 0.1924, 0.7688], ["O", 0.9565, 0.4828, 0.4762], ["Al", 0.8271, 0.8843, 0.775], ["O", 0.6464, 0.9177, 0.6463], ["O", 0.8744, 0.8716, 0.9848], ["La", 0.8586, 0.1727, 0.8343], ["O", 0.1287, 0.6078, 0.447], ["La", 0.1528, 0.4895, 0.5235], ["La", 0.0866, 0.0965, 0.5427], ["O", 0.9734, 0.2656, 0.6325], ["O", 0.8513, 0.6446, 0.8813], ["O", 0.4543, 0.3531, 0.7088], ["La", 0.8583, 0.5527, 0.8155], ["O", 0.9055, 0.7531, 0.7934], ["Al", 0.3289, 0.6774, 0.7173], ["La", 0.2435, 0.923, 0.6596], ["O", 0.3995, 0.0549, 0.6641], ["O", 0.4534, 0.2569, 0.5213], ["O", 0.9429, 0.0572, 0.8986], ["O", 0.3548, 0.392, 0.4432], ["O", 0.0928, 0.4584, 0.8053], ["O", 0.2927, 0.0671, 0.5398], ["Al", 0.5701, 0.5764, 0.7751], ["La", 0.2617, 0.7392, 0.9157], ["Al", 0.4296, 0.32, 0.7605], ["La", 0.3813, 0.8697, 0.5337], ["Al", 0.9401, 0.3012, 0.581], ["O", 0.3775, 0.3771, 0.9857], ["O", 0.2943, 0.0964, 0.8283], ["O", 0.6067, 0.4177, 0.884], ["O", 0.7343, 0.7047, 0.4778], ["Al", 0.6039, 0.9064, 0.593], ["O", 0.5117, 0.0178, 0.5688], ["La", 0.9342, 0.8422, 0.8712], ["La", 0.8621, 0.8404, 0.5255], ["O", 0.1362, 0.0707, 0.763], ["Al", 0.8159, 0.5467, 0.7093], ["O", 0.7535, 0.2195, 0.9012], ["O", 0.4008, 0.7618, 0.6737], ["O", 0.2959, 0.5426, 0.6834], ["O", 0.636, 0.113, 0.4472], ["O", 0.2453, 0.9363, 0.9502], ["La", 0.7563, 0.5089, 0.5131], ["La", 0.8101, 0.0771, 0.6352], ["Al", 0.6835, 0.342, 0.9236], ["O", 0.1333, 0.9039, 0.8634], ["O", 0.9516, 0.5409, 0.7364], ["O", 0.9067, 0.1917, 0.7578], ["O", 0.2782, 0.7731, 0.4814], ["La", 0.0178, 0.7488, 0.7177], ["O", 0.4391, 0.0251, 0.4744], ["La", 0.4004, 0.6251, 0.6117], ["O", 0.7256, 0.3359, 0.8102], ["La", 0.3821, 0.3511, 0.9062], ["O", 0.09, 0.6243, 0.573], ["O", 0.8253, 0.6693, 0.5598], ["O", 0.0622, 0.7651, 0.6442], ["La", 0.2775, 0.5685, 0.8287], ["O", 0.6215, 0.6314, 0.9836], ["Al", 0.4722, 0.4177, 0.5245], ["O", 0.821, 0.9686, 0.8211], ["O", 0.6819, 0.8693, 0.7524], ["La", 0.1352, 0.4385, 0.7354], ["La", 0.5407, 0.0155, 0.9184], ["Al", 0.0766, 0.3612, 0.8469], ["O", 0.5224, 0.7774, 0.5776], ["O", 0.5358, 0.4897, 0.4779], ["O", 0.7376, 0.0543, 0.96], ["O", 0.7601, 0.4575, 0.9515], ["O", 0.4653, 0.2642, 0.843], ["O", 0.7916, 0.4218, 0.6788], ["La", 0.6148, 0.7406, 0.6879], ["La", 0.0026, 0.53, 0.9197], ["O", 0.5685, 0.2762, 0.9565], ["La", 0.6728, 0.1583, 0.5376], ["O", 0.5486, 0.0384, 0.8502], ["O", 0.4153, 0.3776, 0.6241], ["O", 0.9303, 0.9349, 0.7372], ["O", 0.2321, 0.2055, 0.474], ["Al", 0.1961, 0.1776, 0.7963], ["O", 0.8634, 0.8786, 0.444], ["O", 0.4648, 0.7882, 0.9564], ["O", 0.3557, 0.7697, 0.8387], ["O", 0.3683, 0.1409, 0.9188], ["O", 0.6026, 0.4257, 0.5546], ["O", 0.1878, 0.3731, 0.8845], ["O", 0.6527, 0.1934, 0.6063], ["O", 0.7394, 0.9528, 0.5672], ["O", 0.583, 0.5907, 0.6418], ["O", 0.8426, 0.424, 0.5787], ["Al", 0.8513, 0.1368, 0.9326], ["O", 0.1281, 0.1282, 0.9827], ["O", 0.0367, 0.7378, 0.9509], ["O", 0.4008, 0.5708, 0.8922], ["O", 0.7522, 0.2975, 0.4829], ["O", 0.4715, 0.6709, 0.748], ["O", 0.276, 0.2991, 0.7735], ["O", 0.6262, 0.836, 0.8884], ["O", 0.8298, 0.6792, 0.6807], ["Al", 0.9998, 0.0786, 0.7352], ["O", 0.4348, 0.976, 0.779], ["La", 0.6099, 0.639, 0.9001], ["Al", 0.3439, 0.392, 0.6723], ["Al", 0.4539, 0.1174, 0.816], ["La", 0.175, 0.0847, 0.8963], ["O", 0.1855, 0.1144, 0.6149], ["O", 0.2055, 0.3085, 0.6756], ["Al", 0.5841, 0.3619, 0.8326], ["La", 0.6384, 0.3946, 0.6262], ["O", 0.266, 0.8087, 0.5934], ["O", 0.6999, 0.5467, 0.7458], ["La", 0.7333, 0.2934, 0.7361], ["O", 0.6302, 0.6293, 0.8225], ["O", 0.2038, 0.5475, 0.9581], ["O", 0.0777, 0.2097, 0.8317], ["O", 0.8786, 0.1616, 0.564], ["Al", 0.106, 0.2018, 0.6519], ["O", 0.0116, 0.0131, 0.4801], ["La", 0.2441, 0.8947, 0.7964], ["O", 0.7037, 0.1407, 0.6935], ["O", 0.0414, 0.0867, 0.6829], ["La", 0.9105, 0.5946, 0.6152]]}, "definitions": "The barrier for holes is the channel's valence edge less the insulator's, and that for electrons is the insulator's conduction edge less the channel's. By our own rule, the glass's valence edge passes over one filled level for every 20 anions, which in oxides usually puts it 0.2 to 0.7 eV under the highest, and with nitrogen can put it further. Its conduction edge passes over up to as many empty levels that are spread over fewer than ten atoms.", "run_times": ["r²SCAN and HSE06 on the channel's crystal in our DFT code (8 atoms): 40 s on 16 vCPUs (AMD EPYC).", "melt, quench and vibrations of the glass with PET-MAD, 6 runs (100 atoms): 806 to 864 s each on 4 vCPUs (Intel Xeon).", "r²SCAN relaxation of the glass in our DFT code, 6 runs (100 atoms): 93 to 363 s each on 16 vCPUs (AMD EPYC, Intel Xeon).", "levels of the glass in our DFT code, once with HSE06 and twice with dielectric-dependent PBE0, 6 runs (100 atoms): 216 to 385 s each on 16 vCPUs (AMD EPYC).", "melt and quench of the insulator on the channel with PET-MAD, 10 runs (224 atoms): 585 to 1,406 s each on 16 vCPUs (AMD EPYC, Intel Xeon).", "r²SCAN relaxation of the stack in our DFT code, 10 runs (224 atoms): 235 to 624 s each on 16 vCPUs (AMD EPYC, Intel Xeon)."]}